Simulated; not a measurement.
{"formula": "Al8Si", "space_group": "I4/mmm", "property": "electron–phonon coupling and superconductivity", "method": {"name": "Harmonic phonons and their coupling to the electrons by linear response in r²SCAN, without spin–orbit coupling, and then the isotropic Eliashberg equations, with an assumed μ* of 0.13, the conventional value (arXiv:cond-mat/9604124), which we take at the phonons' root mean square energy", "program": "dft", "known_error": "In our tests on 39 superconductors it gave 0.3 to 5.5 times the measured transition temperature, and typically 1.3 times, on 20 its λ was typically 1.5 times the value inferred from experiment, and a few metals that hardly superconduct, or don't, got transitions of up to 12 K."}, "notes": ["The mesh of phonons stands for a supercell 12 Å wide. The electrons' smearing of 0.4 eV, with which the phonons were calculated, can hide a weak charge-density wave. For the sums over the Fermi surface, the phonons and their coupling were interpolated onto a much denser mesh.", "Our own script gets the gap at 0 K, which is Δ and not 2Δ, from the isotropic transition by Mitrović's fit, the coherence length from that gap, and the penetration depth from λ and the plasma energy, as means over directions for a crystal without defects."], "values": {"electron_phonon_coupling_lambda": 0.54, "lambda_by_the_element_that_moves": {"Al": 0.46, "Si": 0.09}, "three_lowest_branches_share_of_lambda_percent": 19, "most_strongly_coupled_share_of_the_zone_that_gives_half_of_lambda_percent": 45, "superconducting_temperature_K": 2.6, "superconducting_temperature_at_other_mu_star_K": {"0.10": 4.2, "0.16": 1.5}, "superconducting_temperature_anisotropic_K": 2.8, "superconducting_temperature_by_mcmillans_formula_K": 2.9, "superconducting_temperature_by_allen_and_dynes_formula_K": 3.0, "superconducting_gap_meV": 0.4, "gap_spread_percent": 42, "london_penetration_depth_nm": 23, "coherence_length_nm": 470, "sommerfeld_coefficient_with_phonon_enhancement_mJ_per_K2_per_mol_of_formula_units": 12, "states_of_both_spins_at_fermi_level_per_eV_per_atom": 0.37, "plasma_energy_eV": 10.8, "root_mean_square_fermi_speed_1e6_m_per_s": 1.38, "coupling_weighted_logarithmic_mean_phonon_energy_meV": 24, "coupling_weighted_root_mean_square_phonon_energy_meV": 28, "lambda_times_mean_square_phonon_energy_meV2": 410, "phonon_energy_below_which_half_of_lambda_lies_meV": 24, "highest_phonon_energy_meV": 44}, "structure": {"cell": {"a": 8.403, "c": 3.987}, "sites": [["Al", "8h", 0.3341, 0.3341, 0], ["Al", "8i", 0.3322, 0, 0], ["Si", "2a", 0, 0, 0]], "relaxed_in": "r²SCAN", "starting_structure": "a calculated one from the Alexandria database"}, "ground_state": {"method": "r²SCAN", "program": "dft", "energy_above_hull_meV_per_atom": 64, "magnetic_order": "none"}, "notes_on_the_results": {"notes": ["The anisotropic transition temperature is from equations that let the gap vary over the Fermi surface, and follow the density of states away from the Fermi level. At a quarter of that temperature, the middle 90% of the states at the Fermi level have gaps of 0.33 to 0.50 meV, a spread of 42% of their mean.", "With an eighth of the points on the mesh for the Fermi surface, λ comes out within 1%, and the transition within 0.1 K. The full mesh's density of states is within 3% of the converged one. The phonons' own mesh wasn't refined. The phonons were calculated directly at none of the wavevectors that would double the primitive cell, so an instability there could be missed."]}, "run_times": {"this_property": ["r²SCAN single point (9 atoms, 81 k-points): 3 s on 4 vCPUs (Intel Xeon Platinum 8488C).", "r²SCAN relaxation, 2 runs (9 atoms, 4 steps): 7 s (648 k-points) and 9 s (320 k-points) on 4 vCPUs (Intel Xeon).", "r²SCAN DFPT electron–phonon coupling with its ground state, Boltzmann resistivity and Eliashberg equations (9 atoms, 9×9×9 k-mesh, 3×3×3 q-mesh, 22×22×22 fine k- and q-mesh): 51 min on 60 vCPUs (Intel Xeon).", "Together these used 51 vCPU-hours."]}}